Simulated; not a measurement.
{"conductor": "Rh (fcc)", "grain_boundary": "asymmetric 52.2° boundary (3 -4 0)/(2 -11 10) (Σ75)", "guest": "O", "series": ["One O atom in each repeat of the asymmetric 52.2° boundary (3 -4 0)/(2 -11 10) (Σ75) of Rh (fcc)"], "method_of_the_energies": "Plane-wave PAW DFT in our DFT code, at 0 K, without vibrations or spin–orbit coupling. The periodic cell has 236 atoms, and two boundaries about 15 Å apart, which an inversion makes alike. r²SCAN relaxed its atoms (to 0.015 eV/Å, on a coarser mesh, and without the program's test for saddles) and its third vector. The energies are single points on a mesh of 20 k-points in the whole zone, in a single layer along the normal, with a Gaussian smearing of 0.15 eV extrapolated to none, and with the search for lower electronic states on. Those in PBEsol and RPBE are on r²SCAN's structures, scaled evenly to each method's own bulk volume. The plane waves fade out smoothly around 540 eV in r²SCAN, 510 eV in PBEsol and 510 eV in RPBE. The segregation energy is the cost of moving the guest to the boundary from the perfect crystal, so a negative one favours the boundary. In the perfect crystal the guest has the lowest of 3 forms that r²SCAN relaxed, in holes that a learned potential proposed or in an atom's place. That cell is fixed, and has 144 sites and 72 k-points. Any of the host's atoms that are gained or lost count at the bulk's energy. The clean boundary has the same cutoffs and k-points.", "method_of_the_resistance": "Landauer transmission at zero bias between two semi-infinite perfect crystals, from plane-wave PAW DFT in our DFT code, in r²SCAN, PBEsol and LAK (the meta-GGA of Lebeda, Aschebrock and Kümmel), all on one structure. The junction's potential comes from a slab of 353 atoms, with about 15 Å or more of each crystal, k-points that span 38 Å or more, a Gaussian smearing of 0.1 eV and no search for lower electronic states. Each crystal's potential comes from a bulk run of its own. The plane waves fade out smoothly around 540 eV in r²SCAN, 510 eV in PBEsol and 570 eV in LAK. The conductance per area, G, is averaged over the electrons' energies at 300 K, with the atoms at rest, and is summed over 52 inequivalent k-points in r²SCAN, on a fixed mesh of 10×10. With G₁ and G₂ the perfect crystals' ballistic conductances, the specific resistance is 1/G − (1/G₁ + 1/G₂)/2, a formula that takes the arriving electrons' directions to be randomised. 1 fΩ m² is 10⁻¹⁵ Ω m². The junction is one boundary of the periodic cell, cut midway to the next on each side, and not relaxed again. The program's second, refined self-consistent run was left out.", "structure_found_by": "The clean boundary is the lowest that r²SCAN relaxed after a search on learned potentials. The learned potential PET-MAD relaxed one O atom in each of 190 of the boundary's holes, which gave 164 unlike sites that lie within 4 Å of its plane and beside a disturbed atom. This series takes that potential's three lowest, and others spread evenly over its ranks. This one was number 84 from the lowest, and r²SCAN relaxed it, with no annealing. The guests repeat with the cell.", "tests": "For three lone O and C atoms at such boundaries in Ru and Cu, finer meshes at the boundary changed the segregation energy by at most 0.025 eV (2.5%). A finer sum over k-points, with 15 Å of each crystal in place of 11, changed the added resistance by at most 3% of itself. Thicker grains weren't tested with a guest. Without one, grains about 1.7 times as thick changed the resistance by 7% in MoSi2, by 4% in Cu and by under 2% in seven other conductors. On 15 ordered grain boundaries in 11 conductors, 25 Å of each crystal in the slab changed the resistance by at most 0.5%. As a second code, SIESTA with TBtrans repeated 21 of our smaller general boundaries and faults in PBEsol, on the same structures and by the same formula. Of those, 9 had guests, and all were drawn at random. Our DFT code's whole resistance differed from SIESTA's by a median 0.9%, and by at most 19%.", "lab_check": "We found no usable measurement of what a known amount of an impurity adds to a boundary's resistance. On elemental metals' clean boundaries this method missed its lab check, as in earlier studies, since real polycrystals resisted up to several times as much. These energies haven't been compared with measurements.", "geometry": {"chosen": "At random, from the boundaries with unlike planes on the two sides that fit a small periodic cell, are turned by over 15° and lie over 10° from a symmetric one, leaving out those near Σ3 to Σ11. It stands for a general boundary, but isn't a draw from a real film's.", "lower grain": {"plane": "(3 -4 0)", "along_x": "[4 3 1]"}, "upper grain": {"plane": "(2 -11 10)", "along_x": "[5 0 -1]"}, "disorientation_deg": 52.2, "that_smallest_equivalent_rotation's_axis_from_the_boundary's_normal_deg": 90, "sigma": 75, "largest_strain_of_either_grain_in_the_plane_percent": 0.0, "r²SCAN_lattice_constants_A": [3.801, 3.801, 3.801]}, "guests_per_nm2": 0.92, "segregation_energy_eV": {"r²SCAN": -0.71, "PBEsol": -0.72, "RPBE": -0.64}, "resistance": {"r²SCAN": {"specific_resistance_fOhm_m2": 0.451, "conductance_per_fOhm_m2": 1.136, "perfect_crystal's_ballistic_conductance_per_fOhm_m2": {"lower grain": 2.34, "upper grain": 2.32}, "percent_of_channels_reflected": {"lower grain": 51.4, "upper grain": 51.0}, "percent_that_must_reflect_for_want_of_a_channel_at_the_same_wavevector_of_this_cell": {"lower grain": 3.0, "upper grain": 2.0}, "change_in_the_resistance_on_every_other_k_point_percent": 0.3}, "PBEsol": {"specific_resistance_fOhm_m2": 0.459, "conductance_per_fOhm_m2": 1.122, "perfect_crystal's_ballistic_conductance_per_fOhm_m2": {"lower grain": 2.33, "upper grain": 2.3}, "percent_of_channels_reflected": {"lower grain": 51.8, "upper grain": 51.2}, "percent_that_must_reflect_for_want_of_a_channel_at_the_same_wavevector_of_this_cell": {"lower grain": 3.0, "upper grain": 2.0}, "change_in_the_resistance_on_every_other_k_point_percent": 0.6}, "LAK": {"specific_resistance_fOhm_m2": 0.442, "conductance_per_fOhm_m2": 1.151, "perfect_crystal's_ballistic_conductance_per_fOhm_m2": {"lower grain": 2.35, "upper grain": 2.33}, "percent_of_channels_reflected": {"lower grain": 51.1, "upper grain": 50.6}, "percent_that_must_reflect_for_want_of_a_channel_at_the_same_wavevector_of_this_cell": {"lower grain": 3.0, "upper grain": 2.0}, "change_in_the_resistance_on_every_other_k_point_percent": 0.0}}, "its_range_across_methods_as_percent_of_their_mean": 3.8, "resistivity_that_one_such_boundary_across_a_line_every_10_nm_would_add_uOhm_cm": {"r²SCAN": 4.51, "PBEsol": 4.59, "LAK": 4.42}, "the_clean_boundary": {"r²SCAN_energy_J_m2": 1.53, "specific_resistance_fOhm_m2": {"r²SCAN": 0.414, "PBEsol": 0.423, "LAK": 0.403}}, "added_resistance": {"fOhm_m2": {"r²SCAN": 0.037, "PBEsol": 0.035, "LAK": 0.039}, "as_percent_of_the_clean": {"r²SCAN": 8.9, "PBEsol": 8.4, "LAK": 9.7}, "agreement": "Every method has the resistance rise.", "fOhm_m2_on_every_other_k_point": {"r²SCAN": 0.037, "PBEsol": 0.036, "LAK": 0.039}}, "the_boundary": {"about": "In r²SCAN, against the perfect crystal with as many atoms. An atom is disturbed if its dozen or so nearest neighbours lie, as a root mean square, over 0.27 Å from their places on either side. Those counts, the distances and the holes are of the host's atoms alone. A guest's neighbours reach to 1.25 times its shortest bond to another element, allowing for the atoms' sizes.", "guests": [{"height_over_the_boundary's_plane_A": -2.7, "neighbours_A": [["Rh", 1.94], ["Rh", 1.95], ["Rh", 1.97], ["Rh", 1.98]], "Voronoi_volume_A3": 10.9, "Bader_charge_e": -0.88}], "the_guest_in_the_bulk": {"sort": "an added atom", "neighbours_A": [["Rh", 1.91], ["Rh", 1.91], ["Rh", 1.91], ["Rh", 1.91]], "Voronoi_volume_A3": 10.2, "Bader_charge_e": -0.87}, "farthest_that_a_host_atom_moved_A": 0.55, "with_the_guests": {"repeat's_area_A2": 108.3, "excess_volume_A3_per_A2": 0.36, "disturbed_atoms_per_nm2": 36.9, "thickness_of_their_layer_A": 7.7, "change_in_pairs_within_3.24_A_per_nm2": {"Rh–Rh": -25.8}, "shortest_distances_A": {"Rh–Rh": {"here": 2.46, "in_the_bulk": 2.69}}, "roomiest_hole's_distance_to_its_atoms_A": {"here": 2.14, "in_the_bulk": 1.9}}, "clean": {"repeat's_area_A2": 108.3, "excess_volume_A3_per_A2": 0.29, "disturbed_atoms_per_nm2": 36.0, "thickness_of_their_layer_A": 7.5, "change_in_pairs_within_3.24_A_per_nm2": {"Rh–Rh": -22.2}, "shortest_distances_A": {"Rh–Rh": {"here": 2.46, "in_the_bulk": 2.69}}, "roomiest_hole's_distance_to_its_atoms_A": {"here": 2.19, "in_the_bulk": 1.9}}}, "structure": {"repeat_in_the_plane_A": [[9.6897, 0.0, 0.0], [2.2361, 11.1804, 0.0]], "lower_crystal": {"fills_the_heights_below_A": 0.0, "vectors_A": [[0.7454, 3.7268, 0.0], [-8.9443, 3.7268, 0.0], [-2.6088, 0.5218, 0.3801]], "atoms_A": [["Rh", 6.895, 3.466, -0.19]]}, "atoms_between_A": [["Rh", 5.024, 7.707, 0.177], ["Rh", 4.288, 3.989, 0.186], ["Rh", 3.543, 0.262, 0.192], ["Rh", 2.425, 8.223, 0.56], ["Rh", 0.929, 0.781, 0.578], ["Rh", 1.677, 4.51, 0.579], ["Rh", 9.501, 8.756, 0.929], ["Rh", 8.014, 1.299, 0.946], ["Rh", 8.765, 5.041, 0.974], ["Rh", 6.887, 9.282, 1.33], ["Rh", 6.149, 5.559, 1.331], ["Rh", 5.408, 1.828, 1.336], ["Rh", 3.536, 6.061, 1.707], ["Rh", 2.794, 2.348, 1.707], ["Rh", 4.285, 9.806, 1.707], ["Rh", 11.364, 10.297, 2.073], ["Rh", 10.628, 6.602, 2.094], ["Rh", 9.87, 2.876, 2.099], ["Rh", 8.753, 10.83, 2.454], ["Rh", 8.019, 7.148, 2.465], ["Rh", 7.268, 3.389, 2.479], ["Rh", 5.38, 7.655, 2.83], ["Rh", 3.905, 0.198, 2.84], ["Rh", 4.656, 3.912, 2.844], ["Rh", 2.803, 8.157, 3.226], ["Rh", 1.293, 0.7, 3.229], ["Rh", 2.049, 4.422, 3.253], ["Rh", 8.382, 1.201, 3.574], ["Rh", 9.891, 8.681, 3.597], ["Rh", 9.137, 4.981, 3.643], ["Rh", 6.522, 5.581, 3.917], ["Rh", 7.237, 9.21, 3.994], ["Rh", 5.786, 1.751, 4.0], ["Rh", 3.138, 2.247, 4.342], ["Rh", 4.659, 9.77, 4.364], ["Rh", 3.895, 5.98, 4.378], ["Rh", 2.083, 10.226, 4.745], ["Rh", 0.569, 2.765, 4.755], ["Rh", 1.314, 6.502, 4.759], ["Rh", 9.103, 10.742, 5.082], ["Rh", 8.38, 7.08, 5.147], ["Rh", 7.773, 3.184, 5.194], ["Rh", 4.31, 0.179, 5.509], ["Rh", 5.745, 7.589, 5.519], ["Rh", 4.779, 3.688, 5.566], ["O", 6.507, 4.589, 5.635], ["Rh", 3.203, 8.096, 5.876], ["Rh", 1.718, 0.701, 5.972], ["Rh", 2.302, 4.253, 6.034], ["Rh", 8.766, 1.018, 6.188], ["Rh", 10.32, 8.598, 6.227], ["Rh", 9.433, 4.96, 6.345], ["Rh", 7.627, 9.159, 6.675], ["Rh", 6.212, 1.699, 6.767], ["Rh", 5.116, 9.703, 6.947], ["Rh", 4.214, 5.811, 7.056], ["Rh", 6.848, 5.827, 7.128], ["Rh", 1.73, 6.494, 7.397], ["Rh", 10.171, 2.738, 7.4], ["Rh", 2.551, 10.293, 7.585], ["Rh", 9.545, 10.523, 7.636], ["Rh", 8.891, 7.085, 7.788], ["Rh", 3.997, 3.285, 7.904], ["Rh", 4.289, 0.553, 8.059], ["Rh", 7.867, 3.894, 8.33], ["Rh", 3.769, 7.954, 8.417], ["Rh", 6.313, 7.857, 8.58], ["Rh", 8.178, 1.405, 8.652], ["Rh", 10.816, 8.542, 8.826], ["Rh", 1.808, 4.481, 8.902], ["Rh", 2.17, 1.788, 8.997], ["Rh", 5.496, 5.137, 9.298], ["Rh", 4.657, 10.361, 9.323], ["Rh", 5.866, 2.408, 9.456], ["Rh", 8.393, 10.989, 9.783], ["Rh", 9.208, 5.615, 9.876], ["Rh", 8.598, 8.382, 9.919], ["Rh", 9.65, 2.996, 10.038], ["Rh", 0.247, 0.299, 10.178], ["Rh", 3.269, 6.233, 10.357], ["Rh", 3.656, 3.55, 10.499], ["Rh", 2.891, 8.907, 10.563], ["Rh", 3.977, 0.87, 10.719], ["Rh", 6.515, 9.409, 10.875], ["Rh", 6.904, 6.741, 10.915], ["Rh", 7.331, 4.094, 10.983], ["Rh", 7.734, 1.424, 11.22], ["Rh", 10.287, 9.933, 11.307], ["Rh", 10.65, 7.315, 11.36], ["Rh", 1.399, 4.673, 11.515], ["Rh", 1.767, 1.97, 11.689], ["Rh", 4.356, 10.518, 11.935], ["Rh", 4.717, 7.839, 12.004], ["Rh", 5.087, 5.19, 12.004], ["Rh", 5.477, 2.53, 12.172], ["Rh", 8.089, 11.039, 12.384], ["Rh", 8.427, 8.385, 12.517], ["Rh", 8.819, 5.736, 12.524], ["Rh", 9.199, 3.077, 12.681], ["Rh", 9.553, 0.408, 12.86], ["Rh", 2.842, 6.29, 13.051], ["Rh", 2.485, 8.943, 13.073], ["Rh", 3.225, 3.616, 13.18], ["Rh", 3.618, 0.97, 13.382], ["Rh", 6.219, 9.485, 13.531], ["Rh", 6.584, 6.822, 13.6], ["Rh", 6.948, 4.174, 13.681], ["Rh", 7.327, 1.508, 13.857], ["Rh", 9.934, 10.027, 14.02], ["Rh", 10.306, 7.374, 14.11], ["Rh", 0.986, 4.717, 14.19], ["Rh", 1.367, 2.054, 14.343], ["Rh", 3.979, 10.584, 14.547], ["Rh", 4.353, 7.918, 14.659], ["Rh", 4.723, 5.259, 14.679], ["Rh", 5.104, 2.611, 14.855], ["Rh", 7.71, 11.13, 15.04], ["Rh", 8.07, 8.472, 15.159]], "upper_crystal": {"fills_the_heights_above_A": 15.185, "vectors_A": [[9.6897, 0.0, 0.0], [2.2361, 11.1804, 0.0], [0.3727, -2.6585, 0.1267]], "atoms_A": [["Rh", 8.45, 5.809, 15.249]]}}, "run_times": ["relaxations of the guest in the boundary's holes, on the learned potential PET-MAD (236 atoms): 959 s on 32 vCPUs (AMD EPYC).", "r²SCAN relaxation of the boundary with its guest, in our DFT code (236 atoms): 278 s on 32 vCPUs (AMD EPYC).", "r²SCAN single points of the grains' perfect crystals, in our DFT code, 2 runs (1 atoms): 9 to 11 s each on one H200.", "r²SCAN relaxation of the clean boundary, in our DFT code (234 atoms): 13 s on one H200.", "relaxations of the guest in the perfect crystal's holes, on the learned potential PET-MAD (145 atoms): 76 s on 32 vCPUs (AMD EPYC).", "r²SCAN relaxation of the guest in the perfect crystal, in our DFT code, 3 runs (144 to 145 atoms): 12 to 27 s each on one H200.", "r²SCAN single point of the perfect supercell, in our DFT code, 2 runs (144 atoms): 12 to 71 s each on one H200.", "r²SCAN single point of the guest in the perfect crystal, in our DFT code (145 atoms): 108 s on one H200.", "PBEsol relaxation of the bulk, in our DFT code (1 atoms): 6 s on 16 vCPUs (AMD EPYC).", "PBEsol single point of the guest in the perfect crystal, in our DFT code (145 atoms): 65 s on one H200.", "PBEsol single point of the perfect supercell, in our DFT code (144 atoms): 40 s on one H200.", "RPBE relaxation of the bulk, in our DFT code (1 atoms): 6 s on 16 vCPUs (AMD EPYC).", "RPBE single point of the guest in the perfect crystal, in our DFT code (145 atoms): 72 s on one H200.", "RPBE single point of the perfect supercell, in our DFT code (144 atoms): 49 s on one H200.", "r²SCAN single point of the bicrystal with its guests, in our DFT code (236 atoms): 105 s on one H100.", "PBEsol single point of the bicrystal with its guests, in our DFT code (236 atoms): 61 s on one H100.", "PBEsol single points of the grains' perfect crystals, in our DFT code (1 atoms): 9 s on one H200.", "RPBE single point of the bicrystal with its guests, in our DFT code (236 atoms): 59 s on one H100.", "RPBE single points of the grains' perfect crystals, in our DFT code (1 atoms): 26 s on one H200.", "r²SCAN single point of the bicrystal, in our DFT code (234 atoms): 86 s on one H200.", "PBEsol single point of the bicrystal, in our DFT code (234 atoms): 45 s on one H200.", "RPBE single point of the bicrystal, in our DFT code (234 atoms): 47 s on one H200.", "r²SCAN transmission in our DFT code (353 atoms): 371 s on one H100.", "PBEsol transmission in our DFT code (353 atoms): 364 s on one H100.", "LAK transmission in our DFT code (353 atoms): 407 s on one H100.", "r²SCAN transmission in our DFT code (352 atoms): 348 s on one H200.", "PBEsol transmission in our DFT code (352 atoms): 301 s on one H200.", "LAK transmission in our DFT code (352 atoms): 393 s on one H200.", "r²SCAN relaxation of the boundary with its guests taken out again, in our DFT code (234 atoms): 232 s on 32 vCPUs (AMD EPYC)."]}